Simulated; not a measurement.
{"formula": "Ra2ZnIrO6", "space_group": "Fm-3m", "property": "band gap", "method": {"name": "HSE06, without phonons or spin–orbit coupling", "program": "dft", "known_error": "In our one test on a magnet of a 4d or 5d metal HSE06's gap was about 2 eV wider than the measured one, and in 44 magnetic insulators of 3d metals it missed by 0.7 eV on average."}, "notes": ["Whether the gap is direct is judged in the zone of the magnetic cell, which is twice as large as the crystal's primitive cell and folds its bands.", "Spin–orbit coupling, which is left out, may change this gap.", "The remaining notes are on the crystal's structure and ground state.", "Nearly all the compounds of Ra from which the hull is built are copies of like elements' compounds, so a missing competing phase is likelier than usual.", "The magnetic orders were compared without spin–orbit coupling, which is strong on Ir, and can change which is lowest.", "r²SCAN can choose the wrong magnetic order, or give one to a crystal that really has none."], "structure": {"cell": {"a": 8.215}, "sites": [["Ra", "8c", 0.25, 0.25, 0.25], ["Zn", "4a", 0, 0, 0], ["Ir", "4b", 0.5, 0.5, 0.5], ["O", "24e", 0.2621, 0, 0]], "relaxed_in": "r²SCAN", "starting_structure": "a guess, made by putting other elements into another crystal's structure, with its cell estimated from like compounds, by learned potentials and a fit to DFT's volumes"}, "values": {"band_gap_eV": 1.83, "gap_type": "indirect, but nearly direct", "least_direct_gap_eV": 1.86, "band_gap_with_spin_orbit_eV": null}, "ground_state": {"method": "r²SCAN", "program": "dft", "energy_above_hull_meV_per_atom": 3, "band_gap_eV": 0.71, "band_gap_with_spin_orbit_eV": 0.48, "magnetic_order": "antiferromagnetic"}, "notes_on_the_results": {"notes": ["HSE06 with spin–orbit coupling isn't set up here for magnets. The change that the coupling makes in r²SCAN would leave a gap of 1.60 eV, but what it does to this partly filled shell there needn't hold in HSE06."]}, "run_times": {"this_property": ["HSE06 single point with band energies (20 atoms, 3×3×3 k-mesh, bands at 7 k-points, spin-polarised): 47 s on 32 vCPUs (Intel Xeon)."]}}